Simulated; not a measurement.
{"material": "Si/Si₀.₁₂₅Ge₀.₈₇₅ on Si₀.₇₅Ge₀.₂₅(110)", "family": "junctions of silicon, germanium and tin", "design": {"substrate": "Si0.75Ge0.25", "face": "110", "first": "Si", "second": "Si0.125Ge0.875"}, "junction": "Si/Si₀.₁₂₅Ge₀.₈₇₅ on Si₀.₇₅Ge₀.₂₅(110)", "substrate": "Si0.75Ge0.25", "face": "110", "method": "VASP. Each layer is strained to the substrate's lattice and relaxed in r²SCAN+rVV10. Its band edges are HSE06's, plus the shift that spin–orbit coupling gives the valence edge in r²SCAN. A superlattice of the two, relaxed in r²SCAN, lines them up. An alloy's conduction edge is the centre of its lowest unfolded valley. Its valence edge comes from the centre of its cell's three top levels, split again by the standard three-band formula, with its parents' calculated splitting under this strain and the cell's own strength of spin–orbit coupling.", "check_against_measurements": {"summary": "Against 19 measured junctions on (001), the barrier for holes missed by 0.10 eV on average, which passed narrowly. Most were measured by only one laboratory each, 17 have pure silicon as one side, and only three differ in tin, by up to 10%. The four barriers for electrons all join silicon to alloys with at most 35% germanium, so those in germanium-rich or tin alloys are unchecked, as are junctions of germanium with its tin alloys, the (110) face and the gaps.", "properties": {"barrier for holes": {"bar": "met", "least_change_taken_as_resolved": "0.2 eV"}, "barrier for electrons": {"bar": "missed, with only four measured junctions against the six needed, though those were 0.05 eV off on average", "least_change_taken_as_resolved": "0.2 eV"}}}, "limits": "The atoms are at rest and the interfaces abrupt. Each layer is taken as coherent and uniform, whether or not it could be grown so. This method's gaps are mostly too small, by up to about 0.3 eV in cubic III–V compounds, 0.5 in cubic II–VI ones and 0.9 in ZnO, so it can close a narrow gap that is really open. Against the centre of the top levels in cells of 256 atoms, in r²SCAN without spin–orbit coupling, an alloy's valence edge was mostly within 0.04 eV, but up to 0.12 too low in alloys of very unlike anions, whose highest, partly localised level lay up to 0.18 above it. The small cell also mixes the valleys, so the conduction edge can lie 0.3 eV above the cell's lowest level, and is then uncertain by about 0.1.", "definition": "A barrier is the step in energy that a carrier meets in passing from the first layer into the second, as the mean of the superlattice's two interfaces. For electrons it is the second layer's conduction edge less the first's, and for holes the first layer's valence edge less the second's.", "barriers_eV": {"HSE06": {"electrons": 0.317, "holes": -0.753}, "HSE06 with spin–orbit coupling": {"electrons": 0.317, "holes": -0.821}}, "alignment_as_calculated": "of type II, with electrons in the first layer and holes in the second, whose edges lie 0.23 eV apart", "first_layer": {"material": "Si", "cell": "four atoms", "unstrained_a_by_Vegards_law_A": 5.432, "mean_strain_in_plane_percent": 0.99, "strain_along_growth_axis_percent": -0.47, "mean_tensile_stress_in_plane_GPa": 2.2, "mean_bond_lengths_A": {"Si–Si": 2.364}, "band_gap_eV": {"HSE06": 1.056, "HSE06 with spin–orbit coupling": 1.052}, "HSE06_valleys_above_conduction_edge_eV": {"Δ": [-0.0, -0.0, 0.05], "X": [0.15, 0.15, 0.1], "L": [0.95, 0.95, 1.1, 1.1], "Γ": [2.07]}, "r2SCAN_splitting_of_top_two_valence_bands_eV": 0.118, "structure_before_relaxing": {"cell_A": [[3.879, 0.0, 0.0], [0.0, 5.486, 0.0], [0.0, 0.0, 3.818]], "symbols": ["Si", "Si", "Si", "Si"], "positions_A": [[0.0, 0.0, 0.955], [0.0, 1.372, 2.864], [1.94, 2.743, 2.864], [1.94, 4.114, 0.955]]}, "structure_after_relaxing": {"cell_A": [[3.879, 0.0, 0.0], [0.0, 5.486, 0.0], [0.0, 0.0, 3.823]], "symbols": ["Si", "Si", "Si", "Si"], "positions_A": [[0.0, -0.005, 0.956], [-0.0, 1.376, 2.867], [1.94, 2.738, 2.867], [1.94, 4.119, 0.956]]}}, "second_layer": {"material": "Si0.125Ge0.875", "cell": "one special quasirandom structure of 32 atoms", "unstrained_a_by_Vegards_law_A": 5.623, "mean_strain_in_plane_percent": -2.44, "strain_along_growth_axis_percent": 1.14, "mean_tensile_stress_in_plane_GPa": -4.6, "mean_bond_lengths_A": {"Ge–Ge": 2.415, "Si–Ge": 2.375, "Si–Si": 2.356}, "band_gap_eV": {"HSE06": 0.62, "HSE06 with spin–orbit coupling": 0.549}, "HSE06_valleys_above_conduction_edge_eV": {"X": [0.45, 0.42, 0.0], "Δ": [0.3, 0.29, 0.0], "L": [0.56, 0.55, 0.1, 0.11], "Γ": [0.83]}, "splitting_of_top_two_valence_bands_from_its_parents_under_this_strain_eV": 0.13, "small_cells_own_highest_level_above_the_valence_edge_eV": -0.005, "structure_before_relaxing": {"cell_A": [[7.758, 0.0, 0.0], [0.0, 10.972, 0.0], [0.0, 0.0, 8.071]], "symbols": ["Si", "Si", "Ge", "Ge", "Ge", "Ge", "Ge", "Si", "Ge", "Ge", "Ge", "Ge", "Ge", "Ge", "Ge", "Si", "Ge", "Ge", "Ge", "Ge", "Ge", "Ge", "Ge", "Ge", "Ge", "Ge", "Ge", "Ge", "Ge", "Ge", "Ge", "Ge"], "positions_A": [[0.0, 0.0, 1.009], [0.0, 1.372, 3.027], [1.94, 2.743, 3.027], [1.94, 4.114, 1.009], [0.0, 0.0, 5.044], [0.0, 1.372, 7.062], [1.94, 2.743, 7.062], [1.94, 4.114, 5.044], [0.0, 5.486, 1.009], [0.0, 6.858, 3.027], [1.94, 8.229, 3.027], [1.94, 9.6, 1.009], [0.0, 5.486, 5.044], [0.0, 6.858, 7.062], [1.94, 8.229, 7.062], [1.94, 9.6, 5.044], [3.879, 0.0, 1.009], [3.879, 1.372, 3.027], [5.819, 2.743, 3.027], [5.819, 4.114, 1.009], [3.879, 0.0, 5.044], [3.879, 1.372, 7.062], [5.819, 2.743, 7.062], [5.819, 4.114, 5.044], [3.879, 5.486, 1.009], [3.879, 6.858, 3.027], [5.819, 8.229, 3.027], [5.819, 9.6, 1.009], [3.879, 5.486, 5.044], [3.879, 6.858, 7.062], [5.819, 8.229, 7.062], [5.819, 9.6, 5.044]]}, "structure_after_relaxing": {"cell_A": [[7.758, 0.0, 0.0], [0.0, 10.972, 0.0], [0.0, 0.0, 8.043]], "symbols": ["Si", "Si", "Ge", "Ge", "Ge", "Ge", "Ge", "Si", "Ge", "Ge", "Ge", "Ge", "Ge", "Ge", "Ge", "Si", "Ge", "Ge", "Ge", "Ge", "Ge", "Ge", "Ge", "Ge", "Ge", "Ge", "Ge", "Ge", "Ge", "Ge", "Ge", "Ge"], "positions_A": [[0.007, 0.039, 1.032], [0.01, 1.339, 2.997], [1.909, 2.752, 3.04], [1.937, 4.091, 1.008], [0.025, 0.018, 4.999], [0.009, 1.333, 7.058], [1.934, 2.773, 7.012], [1.931, 4.091, 5.023], [0.006, 5.506, 1.005], [0.008, 6.843, 3.024], [1.936, 8.272, 3.042], [1.91, 9.612, 1.01], [0.025, 5.477, 5.027], [0.008, 6.843, 7.03], [1.931, 8.279, 7.013], [1.932, 9.597, 5.024], [3.874, 0.021, 1.006], [3.87, 1.357, 3.024], [5.849, 2.721, 3.014], [5.821, 4.096, 1.009], [3.854, -0.01, 5.026], [3.871, 1.357, 7.029], [5.825, 2.744, 7.038], [5.827, 4.085, 5.022], [3.874, 5.503, 1.008], [3.87, 6.848, 3.022], [5.822, 8.243, 3.015], [5.85, 9.618, 1.011], [3.854, 5.469, 5.024], [3.87, 6.851, 7.032], [5.826, 8.25, 7.04], [5.825, 9.591, 5.023]]}}, "superlattice_before_relaxing": {"cell_A": [[7.758, 0.0, 0.0], [0.0, 10.972, 0.0], [0.0, 0.0, 31.378]], "symbols": ["Si", "Si", "Si", "Si", "Si", "Si", "Si", "Si", "Si", "Si", "Si", "Si", "Si", "Si", "Si", "Si", "Si", "Si", "Si", "Si", "Si", "Si", "Si", "Si", "Si", "Si", "Si", "Si", "Si", "Si", "Si", "Si", "Si", "Si", "Si", "Si", "Si", "Si", "Si", "Si", "Si", "Si", "Si", "Si", "Si", "Si", "Si", "Si", "Si", "Si", "Si", "Si", "Si", "Si", "Si", "Si", "Si", "Si", "Si", "Si", "Si", "Si", "Si", "Si", "Si", "Si", "Ge", "Ge", "Ge", "Ge", "Ge", "Si", "Ge", "Ge", "Ge", "Ge", "Ge", "Ge", "Ge", "Si", "Ge", "Ge", "Ge", "Ge", "Ge", "Ge", "Ge", "Ge", "Ge", "Ge", "Ge", "Ge", "Ge", "Ge", "Ge", "Ge", "Si", "Si", "Ge", "Ge", "Ge", "Ge", "Ge", "Si", "Ge", "Ge", "Ge", "Ge", "Ge", "Ge", "Ge", "Si", "Ge", "Ge", "Ge", "Ge", "Ge", "Ge", "Ge", "Ge", "Ge", "Ge", "Ge", "Ge", "Ge", "Ge", "Ge", "Ge"], "positions_A": [[0.0, 10.967, 0.956], [0.0, 1.376, 2.867], [1.94, 2.738, 2.867], [1.94, 4.119, 0.956], [0.0, 10.967, 4.779], [0.0, 1.376, 6.69], [1.94, 2.738, 6.69], [1.94, 4.119, 4.779], [0.0, 10.967, 8.602], [0.0, 1.376, 10.513], [1.94, 2.738, 10.513], [1.94, 4.119, 8.602], [0.0, 10.967, 12.425], [0.0, 1.376, 14.336], [1.94, 2.738, 14.336], [1.94, 4.119, 12.425], [0.0, 5.481, 0.956], [0.0, 6.862, 2.867], [1.94, 8.224, 2.867], [1.94, 9.605, 0.956], [0.0, 5.481, 4.779], [0.0, 6.862, 6.69], [1.94, 8.224, 6.69], [1.94, 9.605, 4.779], [0.0, 5.481, 8.602], [0.0, 6.862, 10.513], [1.94, 8.224, 10.513], [1.94, 9.605, 8.602], [0.0, 5.481, 12.425], [0.0, 6.862, 14.336], [1.94, 8.224, 14.336], [1.94, 9.605, 12.425], [3.879, 10.967, 0.956], [3.879, 1.376, 2.867], [5.819, 2.738, 2.867], [5.819, 4.119, 0.956], [3.879, 10.967, 4.779], [3.879, 1.376, 6.69], [5.819, 2.738, 6.69], [5.819, 4.119, 4.779], [3.879, 10.967, 8.602], [3.879, 1.376, 10.513], [5.819, 2.738, 10.513], [5.819, 4.119, 8.602], [3.879, 10.967, 12.425], [3.879, 1.376, 14.336], [5.819, 2.738, 14.336], [5.819, 4.119, 12.425], [3.879, 5.481, 0.956], [3.879, 6.862, 2.867], [5.819, 8.224, 2.867], [5.819, 9.605, 0.956], [3.879, 5.481, 4.779], [3.879, 6.862, 6.69], [5.819, 8.224, 6.69], [5.819, 9.605, 4.779], [3.879, 5.481, 8.602], [3.879, 6.862, 10.513], [5.819, 8.224, 10.513], [5.819, 9.605, 8.602], [3.879, 5.481, 12.425], [3.879, 6.862, 14.336], [5.819, 8.224, 14.336], [5.819, 9.605, 12.425], [0.007, 0.039, 16.324], [0.01, 1.339, 18.289], [1.909, 2.752, 18.332], [1.937, 4.091, 16.3], [0.025, 0.018, 20.291], [0.009, 1.333, 22.35], [1.934, 2.773, 22.304], [1.931, 4.091, 20.315], [0.006, 5.506, 16.297], [0.008, 6.843, 18.316], [1.936, 8.272, 18.334], [1.91, 9.612, 16.302], [0.025, 5.477, 20.319], [0.008, 6.843, 22.322], [1.931, 8.279, 22.305], [1.932, 9.597, 20.316], [3.874, 0.021, 16.298], [3.87, 1.357, 18.317], [5.849, 2.721, 18.306], [5.821, 4.096, 16.301], [3.854, 10.962, 20.318], [3.871, 1.357, 22.321], [5.825, 2.744, 22.33], [5.827, 4.085, 20.314], [3.874, 5.503, 16.3], [3.87, 6.848, 18.314], [5.822, 8.243, 18.308], [5.85, 9.618, 16.303], [3.854, 5.469, 20.316], [3.87, 6.851, 22.324], [5.826, 8.25, 22.332], [5.825, 9.591, 20.316], [0.007, 0.039, 24.367], [0.01, 1.339, 26.332], [1.909, 2.752, 26.375], [1.937, 4.091, 24.343], [0.025, 0.018, 28.334], [0.009, 1.333, 30.393], [1.934, 2.773, 30.347], [1.931, 4.091, 28.358], [0.006, 5.506, 24.34], [0.008, 6.843, 26.359], [1.936, 8.272, 26.377], [1.91, 9.612, 24.345], [0.025, 5.477, 28.362], [0.008, 6.843, 30.365], [1.931, 8.279, 30.348], [1.932, 9.597, 28.358], [3.874, 0.021, 24.341], [3.87, 1.357, 26.359], [5.849, 2.721, 26.349], [5.821, 4.096, 24.344], [3.854, 10.962, 28.361], [3.871, 1.357, 30.364], [5.825, 2.744, 30.373], [5.827, 4.085, 28.357], [3.874, 5.503, 24.343], [3.87, 6.848, 26.357], [5.822, 8.243, 26.35], [5.85, 9.618, 24.345], [3.854, 5.469, 28.359], [3.87, 6.851, 30.367], [5.826, 8.25, 30.375], [5.825, 9.591, 28.358]]}, "superlattice_after_relaxing": {"cell_A": [[7.758, 0.0, 0.0], [0.0, 10.972, 0.0], [0.0, 0.0, 31.378]], "symbols": ["Si", "Si", "Si", "Si", "Si", "Si", "Si", "Si", "Si", "Si", "Si", "Si", "Si", "Si", "Si", "Si", "Si", "Si", "Si", "Si", "Si", "Si", "Si", "Si", "Si", "Si", "Si", "Si", "Si", "Si", "Si", "Si", "Si", "Si", "Si", "Si", "Si", "Si", "Si", "Si", "Si", "Si", "Si", "Si", "Si", "Si", "Si", "Si", "Si", "Si", "Si", "Si", "Si", "Si", "Si", "Si", "Si", "Si", "Si", "Si", "Si", "Si", "Si", "Si", "Si", "Si", "Ge", "Ge", "Ge", "Ge", "Ge", "Si", "Ge", "Ge", "Ge", "Ge", "Ge", "Ge", "Ge", "Si", "Ge", "Ge", "Ge", "Ge", "Ge", "Ge", "Ge", "Ge", "Ge", "Ge", "Ge", "Ge", "Ge", "Ge", "Ge", "Ge", "Si", "Si", "Ge", "Ge", "Ge", "Ge", "Ge", "Si", "Ge", "Ge", "Ge", "Ge", "Ge", "Ge", "Ge", "Si", "Ge", "Ge", "Ge", "Ge", "Ge", "Ge", "Ge", "Ge", "Ge", "Ge", "Ge", "Ge", "Ge", "Ge", "Ge", "Ge"], "positions_A": [[0.003, 10.953, 0.978], [-0.001, 1.381, 2.873], [1.94, 2.733, 2.874], [1.94, 4.134, 0.985], [-0.0, 10.969, 4.783], [0.0, 1.378, 6.696], [1.94, 2.739, 6.692], [1.939, 4.121, 4.781], [0.0, 10.97, 8.609], [0.0, 1.381, 10.522], [1.94, 2.742, 10.513], [1.939, 4.121, 8.601], [-0.0, 10.963, 12.43], [-0.001, 1.37, 14.343], [1.935, 2.717, 14.308], [1.939, 4.126, 12.422], [0.003, 5.47, 0.994], [-0.001, 6.869, 2.882], [1.939, 8.219, 2.875], [1.94, 9.616, 0.983], [-0.0, 5.481, 4.786], [0.0, 6.865, 6.693], [1.939, 8.226, 6.692], [1.939, 9.608, 4.781], [0.0, 5.482, 8.6], [0.0, 6.865, 10.507], [1.94, 8.224, 10.511], [1.94, 9.608, 8.602], [-0.0, 5.479, 12.412], [-0.001, 6.881, 14.298], [1.934, 8.221, 14.314], [1.94, 9.611, 12.417], [3.876, 10.955, 0.992], [3.88, 1.382, 2.881], [5.818, 2.737, 2.878], [5.818, 4.136, 0.986], [3.879, 10.968, 4.786], [3.879, 1.378, 6.693], [5.819, 2.738, 6.693], [5.819, 4.121, 4.786], [3.879, 10.969, 8.601], [3.879, 1.38, 10.508], [5.818, 2.741, 10.511], [5.819, 4.122, 8.601], [3.88, 10.964, 12.411], [3.881, 1.392, 14.299], [5.824, 2.722, 14.306], [5.82, 4.125, 12.418], [3.876, 5.474, 0.987], [3.88, 6.869, 2.88], [5.819, 8.224, 2.879], [5.818, 9.618, 0.984], [3.879, 5.481, 4.785], [3.879, 6.865, 6.693], [5.819, 8.226, 6.693], [5.819, 9.609, 4.786], [3.879, 5.482, 8.602], [3.879, 6.863, 10.512], [5.819, 8.223, 10.509], [5.819, 9.608, 8.602], [3.88, 5.483, 12.425], [3.881, 6.889, 14.316], [5.825, 8.226, 14.311], [5.819, 9.611, 12.412], [0.004, 0.052, 16.301], [0.012, 1.334, 18.279], [1.908, 2.759, 18.321], [1.936, 4.078, 16.27], [0.026, 0.017, 20.283], [0.009, 1.331, 22.344], [1.934, 2.773, 22.302], [1.931, 4.088, 20.309], [0.003, 5.517, 16.257], [0.01, 6.836, 18.296], [1.936, 8.276, 18.321], [1.908, 9.6, 16.273], [0.026, 5.478, 20.308], [0.008, 6.839, 22.318], [1.931, 8.277, 22.302], [1.932, 9.592, 20.309], [3.876, 0.031, 16.26], [3.869, 1.352, 18.297], [5.85, 2.722, 18.292], [5.823, 4.08, 16.27], [3.853, 10.962, 20.308], [3.871, 1.354, 22.317], [5.824, 2.744, 22.326], [5.827, 4.083, 20.304], [3.876, 5.51, 16.267], [3.869, 6.841, 18.297], [5.822, 8.242, 18.292], [5.852, 9.604, 16.271], [3.853, 5.47, 20.306], [3.87, 6.848, 22.32], [5.827, 8.249, 22.327], [5.825, 9.587, 20.305], [0.007, 0.038, 24.361], [0.01, 1.333, 26.326], [1.907, 2.75, 26.379], [1.937, 4.089, 24.345], [0.026, 0.021, 28.331], [0.01, 1.342, 30.386], [1.939, 2.795, 30.378], [1.932, 4.084, 28.366], [0.006, 5.506, 24.343], [0.008, 6.84, 26.369], [1.936, 8.273, 26.382], [1.909, 9.608, 24.346], [0.026, 5.48, 28.38], [0.01, 6.826, 30.406], [1.937, 8.282, 30.372], [1.932, 9.59, 28.37], [3.873, 0.019, 24.343], [3.87, 1.353, 26.368], [5.851, 2.719, 26.355], [5.821, 4.093, 24.346], [3.853, 10.966, 28.38], [3.869, 1.342, 30.405], [5.819, 2.761, 30.407], [5.826, 4.079, 28.369], [3.874, 5.503, 24.344], [3.871, 6.847, 26.36], [5.822, 8.244, 26.359], [5.85, 9.614, 24.346], [3.853, 5.468, 28.362], [3.868, 6.824, 30.39], [5.82, 8.247, 30.402], [5.825, 9.585, 28.375]]}, "run_times": ["r²SCAN+rVV10 relaxation of a strained layer in VASP, 2 runs (4 to 32 atoms): 63 to 2,386 s each on 16 vCPUs (AMD EPYC).", "r²SCAN and HSE06 levels of a strained layer in VASP, 2 runs (4 to 32 atoms): 29 to 2,954 s each on 16 vCPUs (AMD EPYC).", "r²SCAN levels of a strained layer, without and with spin–orbit coupling, in VASP, 2 runs (4 to 32 atoms): 26 to 1,060 s each on 16 vCPUs (AMD EPYC).", "r²SCAN relaxation of the superlattice in VASP (128 atoms): 1,536 s on 60 vCPUs (AMD EPYC)."]}